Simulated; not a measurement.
{"formula": "Y2I2Cl", "space_group": "C2/m", "property": "spin–orbit splittings at the band edges", "method": {"name": "r²SCAN with spin–orbit coupling", "program": "dft", "known_error": "In our tests on 11 semiconductors with no atom heavier than tellurium, r²SCAN's split-off energies were typically 5% under the measured ones (in Carrier and Wei, arXiv:cond-mat/0403409), while its gaps are usually too narrow, and its spin splittings have had only one test against measurement (Sakano et al., arXiv:1205.3005)."}, "notes": ["The bands, and so the gap, were made self-consistent with spin–orbit coupling, with no atom moved.", "The crystal has an inversion, which with time reversal keeps every level twofold, so no band's spins are split.", "Coordinates of k are in the reciprocal axes of the conventional cell."], "caution": "The crystal's structure or ground state is in some doubt; see the notes after the results.", "structure": {"cell": {"a": 17.116, "b": 4, "c": 12.001, "beta": 123.98}, "sites": [["Y", "4i", 0.081, 0, 0.4664], ["Y", "4i", 0.3659, 0, 0.2262], ["I", "4i", 0.1448, 0, 0.9866], ["I", "4i", 0.2548, 0, 0.3591], ["Cl", "4i", 0.4568, 0, 0.7141]], "relaxed_in": "r²SCAN+rVV10", "starting_structure": "a calculated one from the Open Quantum Materials Database"}, "values": {"r²SCAN_gap_without_the_coupling_eV": 0.71, "r²SCAN_gap_with_the_coupling_eV": 0.71, "valence_top_at": "zone-boundary point k = (1, 0, −0.5)", "conduction_bottom_at": "near k = (0, 0.42, 0)", "valence_spin_splitting_meV": 0, "valence_spin_splitting_coefficient_α_eV_Å": 0, "conduction_spin_splitting_meV": 0, "conduction_spin_splitting_coefficient_α_eV_Å": 0}, "ground_state": {"method": "r²SCAN+rVV10", "program": "dft", "energy_above_hull_meV_per_atom": 41, "magnetic_order": "none"}, "notes_on_the_results": {"notes": ["Without the coupling, neither edge is a threefold level that lies clear of the other bands, so no split-off energy is given.", "The remaining notes are on the crystal's structure and ground state.", "At its size, the gap in r²SCAN+rVV10 is typically 20 to 40% too narrow, by our tests, and can be under half the real one."]}, "run_times": {"this_property": ["r²SCAN single point, 2 runs (10 atoms): 12 s (36 k-points) and 25 s (120 k-points) on 4 vCPUs (Intel Xeon).", "r²SCAN single point with band energies, 2 runs (10 atoms, 81 k-points): 18 s (bands at 40 k-points) and 32 s (bands at 139 k-points) on 16 vCPUs (Intel Xeon).", "r²SCAN+SOC single point with band energies (10 atoms, 54 k-points, with a search for the band edges over many further k-points): 20 s on 16 vCPUs (Intel Xeon).", "Together these used 21 vCPU-minutes."]}}